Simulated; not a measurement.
{"formula": "ThCoC2", "space_group": "Amm2", "property": "electric field gradients and quadrupole couplings", "method": {"name": "r²SCAN", "program": "dft", "known_error": "In our tests on 74 crystals, 83 quadrupole couplings of various elements lay typically 10% from the measured ones, and within 25% four times in five, though small ones can be far off."}, "notes": ["The gradients are for atoms at rest. Vzz is the tensor's principal value of largest size. A coupling is the size of eQVzz/h, for the isotope's tabulated quadrupole moment Q (Stone, IAEA, INDC(NDS)-0833, 2021).", "Spin–orbit coupling is left out, which can move the gradients at and beside Th. In our tests it moved some heavy elements' by next to nothing, and Bi's in Bi₂Se₃ by over half.", "We haven't compared a gradient at Th with measurement, so the known error doesn't cover it."], "caution": "Some of these results are doubtful; see the notes after them.", "values": {"sites": {"Th": {"Vzz_1e21_V_per_m2": -20.3, "asymmetry": 0.15, "isotope": "229Th", "quadrupole_coupling_size_MHz": 1527, "highest_NQR_line_MHz": 456}, "Co": {"Vzz_1e21_V_per_m2": 4.41, "asymmetry": 0.07, "Vzz_axis": "along a", "isotope": "59Co", "quadrupole_coupling_size_MHz": 44.8, "highest_NQR_line_MHz": 9.59}, "C": {"Vzz_1e21_V_per_m2": -1.82, "asymmetry": 0.83}}}, "structure": {"cell": {"a": 3.831, "b": 4.512, "c": 6.077}, "sites": [["Th", "2a", 0, 0, 0], ["Co", "2b", 0.5, 0, 0.3959], ["C", "4e", 0.5, 0.1565, 0.6975]], "relaxed_in": "r²SCAN", "starting_structure": "a calculated one from the Materials Project"}, "ground_state": {"method": "r²SCAN", "program": "dft", "energy_above_hull_meV_per_atom": 0, "magnetic_order": "none"}, "notes_on_the_results": {"notes": ["By Löwdin's projections, Co's d orbitals hold 7.80 electrons, and dxy + dx²−y² − (dxz + dyz)/2 − dz² is −0.31, with z along the axis of Vzz. These counts move charge from anions to cations, so they compare only between sites with like neighbours, and to about 0.03 electron. A positive imbalance makes Vzz more positive, but uneven p orbitals, which aren't counted, often outweigh it.", "At Th and C, a coarser mesh of k-points may change the gradient by up to a quarter, or by 0.04 × 10²¹ V/m² where it is small.", "Where the asymmetry is near 1, Vzz's sign and axis say little.", "The remaining notes are on the crystal's structure and ground state.", "Learned potentials relaxed some other structures of this formula and put them higher, and DFT didn't calculate them, so one may still be lower."]}, "run_times": {"this_property": ["r²SCAN single point with electric field gradients, 2 runs (4 atoms): 17 s (7,128 k-points) and 36 s (18,750 k-points) on 16 vCPUs (AMD EPYC).", "r²SCAN single point (4 atoms, 4,032 k-points): 40 s on 4 vCPUs (AMD EPYC).", "Together these used 17 vCPU-minutes."]}}